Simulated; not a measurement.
{"material": "amorphous W₆₈Ta₂₁Si₁₁", "family": "amorphous metals", "design": {"base": "W", "second": "Si", "second_percent": 11, "third": "Ta", "third_percent": 21, "fourth": null, "fourth_percent": 0}, "nominal_atomic_percent": {"Si": 11.0, "Ta": 21.0, "W": 68.0}, "method": "The learned potential PET-MAD-S 1.6 cooled 6 melts of about 100 atoms (starting temperature 3600 to 3900 K) at 39 to 130 K/ps, with its pressure corrected to DFT's, to 45% of their starting temperature, and then to 300 K in a few ps. r²SCAN then relaxed each glass's atoms and volume at 0 K. So fast a quench leaves more disorder than a real glass has, and the composition may really crystallise or unmix. VASP then calculated the cells in r²SCAN at one k-point, without spin. A cell counts as relaxed if no force is over 0.15 eV/Å. For the moduli, our DFT code relaxed the atoms of each cell further, to a tolerance of 0.01 eV/Å, in r²SCAN at one k-point, at VASP's volume and with spin treated as in VASP. In the cells that gave moduli, atoms moved by up to 0.88 Å, so some of the moduli are of a slightly different structure from the other values'. Our DFT code then relaxed the atoms again under each of six strains, at ±1%. A cell gives no moduli if an atom then moves by over 0.15 Å. The cells that stay elastic may be stiffer than the others. One k-point is coarse for a metal, so a finer mesh could move the moduli either way. The moduli are Voigt's averages, an upper bound. Neighbours are counted within the mean of their solid-angle shells, and their means are over the atoms. The mean bond length averages each kind of bond's median. The formation energy is from the elements' crystals and molecules, whose runs had their own cutoff and k-meshes, with no correction.", "check_against_measurements": {"summary": "Against measurements on amorphous metals, this method's mean error, and its root-mean-square error in a change, were: density 3% high and 9% (31 cases); Young's modulus 9% low and 17% (58 cases, and 2 with no value). Over amorphous materials of all sorts, they were 1% high and 2% for 50 bond lengths, and 1% high and 13% for 53 coordination numbers. No formation energy or thermal conductivity was compared. Magnetisations were compared almost only for alloys rich in Fe, Co and Ni. The spins start parallel, so a dilute alloy can keep a moment here and really be no ferromagnet, as Co₄₅Y₅₅ did, with 0.12 T. Moduli for which DFT relaxed the atoms under strain, as here, weren't compared with measurements. In those that were, a learned potential proposed how the atoms shift, which relaxes them less fully, and so gives stiffer values. So this record's method is probably further below measured moduli, on average, than that comparison shows.", "properties": {"density": {"bar": "missed, with an error in a change of 9%, against a bar of 5.5% and 80% for predicting no change", "least_change_taken_as_resolved": "10%"}, "Young's modulus": {"bar": "unchecked", "least_change_taken_as_resolved": "22%"}}}, "caution": "Some of these results are doubtful; see the notes after them.", "density_g_per_cm3": {"mean": 16.758, "standard_error": 0.015, "cells": 6}, "youngs_modulus_gpa": {"mean": 180.762, "standard_error": 3.416, "cells": 5}, "mean_coordination": {"mean": 12.62, "standard_error": 0.039, "cells": 6}, "mean_bond_length_angstrom": {"mean": 2.878, "standard_error": 0.003, "cells": 6}, "formation_energy_ev_per_atom": {"mean": 0.218, "standard_error": 0.007, "cells": 6}, "reuss_lower_bound_on_youngs_modulus_gpa": 173.917, "neighbours": {"Si": {"Si": {"number": 0.333, "median_distance_angstrom": 2.74}, "Ta": {"number": 2.545, "median_distance_angstrom": 2.698}, "W": {"number": 7.379, "median_distance_angstrom": 2.645}}, "Ta": {"Si": {"number": 1.333, "median_distance_angstrom": 2.698}, "Ta": {"number": 2.651, "median_distance_angstrom": 3.029}, "W": {"number": 9.413, "median_distance_angstrom": 2.973}}, "W": {"Si": {"number": 1.194, "median_distance_angstrom": 2.645}, "Ta": {"number": 2.907, "median_distance_angstrom": 2.973}, "W": {"number": 8.662, "median_distance_angstrom": 2.882}}}, "notes_on_the_results": {"remarks": ["1 of the 6 melts showed Bragg peaks at first, and ended amorphous only when cooled again, faster.", "Cell 6 gave no elastic constants. An atom moved by over 0.15 Å under a strain of 1%, which doesn't count as elastic.", "For Si–Si, over half of the pairs counted lie more than 0.4 Å beyond the sum of their covalent radii, so the figures may take in near contacts as well as bonds."]}, "run_times": ["tight r²SCAN relaxation in our DFT code, 6 runs (97 to 103 atoms): 40 to 116 s each on 16 vCPUs (AMD EPYC, Intel Xeon).", "r²SCAN relaxations in our DFT code at a strain of each sign, 31 runs (97 to 103 atoms): 52 to 222 s each on 16 vCPUs (AMD EPYC, Intel Xeon)."]}